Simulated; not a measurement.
{"formula": "AgIn12Bi6", "space_group": "R-3", "property": "plasma frequency and Fermi velocity", "method": {"name": "r²SCAN+rVV10", "program": "The DFT code and BoltzTraP2 26.3.1", "known_error": "In our tests on 28 metals, its plasma frequencies missed the measured ones by 13% in the median and were mostly too high, most of all in the magnets Fe and FeSn, at 1.7 and 2.6 times the measured."}, "notes": ["BoltzTraP2 interpolated the bands from 4072 irreducible k-points. The sums over the Fermi surface are at 300 K, without spin–orbit coupling. The plasma frequency is Drude's, unscreened. All electrons are taken to have one mean free path λ, which isn't calculated. Correlations that make electrons heavier are left out."], "caution": "The crystal's structure or ground state is in some doubt; see the notes after the results.", "values": {"plasma_frequency_eV": 3.88, "rms_fermi_velocity_1e5_m_per_s": 6.21, "resistivity_times_mean_free_path_1e-16_ohm_m2": 21.7, "lowest_plasma_frequency_eV": 3.82, "highest_plasma_frequency_eV": 4.01, "resistivity_times_mean_free_path_along_best_axis_1e-16_ohm_m2": 21.0, "resistivity_times_mean_free_path_along_worst_axis_1e-16_ohm_m2": 22.1}, "structure": {"cell": {"a": 11.411, "c": 14.656}, "sites": [["Ag", "3a", 0, 0, 0], ["In", "18f", 0.0789, 0.2256, 0.7396], ["In", "18f", 0.1232, 0.9206, 0.4128], ["Bi", "18f", 0.0967, 0.4986, 0.7794]], "relaxed_in": "r²SCAN+rVV10", "starting_structure": "a calculated one from the Alexandria database"}, "ground_state": {"method": "r²SCAN+rVV10", "program": "dft", "energy_above_hull_meV_per_atom": 89, "magnetic_order": "none"}, "notes_on_the_results": {"notes": ["The plasma frequency is 3.82 eV in the ab plane and 4.01 along c, with a root mean square of 3.88. On their own k-mesh, these sums have 0.43 states per eV and atom at the Fermi level.", "The resistivity times λ is 22.1 × 10⁻¹⁶ Ω m² in the ab plane and 21.0 along c, with a harmonic mean of 21.7.", "The remaining notes are on the crystal's structure and ground state.", "The crystal's relaxation moved far from the starting structure."]}, "run_times": {"this_property": ["r²SCAN+rVV10 single point with band energies, 15 runs (19 atoms, 100 k-points): from 14 s (bands at 26 k-points) to 5.3 min (bands at 689 k-points) on 16 vCPUs (Intel Xeon), summing to 39 min.", "BoltzTraP2, band interpolation and Boltzmann transport, 5 runs (19 atoms, 8 bands): from 2 s (26 irreducible k-points) to 11 s (1,378 irreducible k-points) on 4 vCPUs (Intel Xeon), summing to 24 s.", "BoltzTraP2, band interpolation and Boltzmann transport (19 atoms, 8 bands, 4,072 irreducible k-points): 54 s on 32 vCPUs (AMD EPYC).", "Together these used 11 vCPU-hours."]}}